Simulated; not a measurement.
{"formula": "RbNa2PdO2", "space_group": "Pnnm", "property": "orbital make-up of the electronic states", "method": {"name": "r²SCAN, with Löwdin's projections of the states", "program": "our DFT code", "known_error": "In our tests on 61 crystals, our DFT code and VASP agreed within 0.05 eV on a centre and 1 point on a share nine times in ten, but another choice of orbitals often changes a share by 10 to 60% of itself, and typically moves a centre by 0.1 eV, or by 0.3 for an early metal's d and 0.7 for a metal's p."}, "notes": ["Our DFT code projects the states on free atoms' orbitals, made orthogonal by Löwdin's method, and our own script averages over energy, so counts and shares are approximate.", "A shell's centre is the mean energy of the middle 80% of its filled states, over all its element's atoms, and its marks are the means around their 10% and 90% points. Its count includes its share of the bonds, so a formally empty shell has one too.", "What a shell has below the lowest energy that is counted, as in the 2s bands of N, O and F, is left out, so its count can be short.", "Energies are from the valence-band top, and states are counted down to −12 eV, or −17 for Rb 4p. A shell may have gaps between its marks, so its centre is a mean and needn't be a level. Weight in a distant band can pull a mark far out, and the centre too.", "The shares of the highest filled and the lowest empty state are means over any states that are degenerate with them. Those within 0.3 eV can differ, since a flatter band nearby can outweigh that state.", "The rest of the states lies in shells that aren't named, such as most elements' outer s, or in no orbital, as between the atoms. Most metals' empty p shells aren't projected on, so their neighbours' counts and shares take in part of that weight.", "These states are calculated without spin–orbit coupling, which would split Rb 4p.", "The remaining notes are on the crystal's structure and ground state.", "r²SCAN can choose the wrong magnetic order, or give one to a crystal that really has none."], "caution": "The crystal's structure or ground state is in some doubt; see the notes after the results.", "values": {"filled_shells": {"Rb 4p": {"electrons_per_atom": 6.0, "centre_eV": -11.35, "lower_mark_eV": -11.5, "upper_mark_eV": -11.2}, "Pd 4d": {"electrons_per_atom": 8.9, "centre_eV": -2.32, "lower_mark_eV": -4.5, "upper_mark_eV": -0.5}, "O 2p": {"electrons_per_atom": 5.2, "centre_eV": -2.68, "lower_mark_eV": -4.6, "upper_mark_eV": -0.7}}, "shares_within_0.3_eV_of_the_valence_band_top_percent": {"Pd 4d": 48, "O 2p": 47, "the rest": 4}, "shares_within_0.3_eV_of_the_conduction_band_bottom_percent": {"Pd 4d": 49, "O 2p": 46, "the rest": 5}, "shares_of_the_highest_filled_state_percent": {"O 2p": 49, "Pd 4d": 48, "the rest": 3}, "shares_of_the_lowest_empty_state_percent": {"Pd 4d": 51, "O 2p": 42, "the rest": 7}}, "structure": {"cell": {"a": 5.586, "b": 9.754, "c": 4.131}, "sites": [["Rb", "2a", 0, 0, 0], ["Na", "4g", 0.4423, 0.2186, 0], ["Pd", "2c", 0, 0.5, 0], ["O", "4g", 0.2178, 0.656, 0]], "relaxed_in": "r²SCAN", "starting_structure": "a calculated one from the Alexandria database"}, "ground_state": {"method": "r²SCAN", "program": "our DFT code", "energy_above_hull_meV_per_atom": 86, "magnetic_order": "antiferromagnetic", "kind_of_order_is_decided_in_this_method": false}, "notes_on_the_results": {"notes": ["The highest energy at which Rb 4p holds most of the states is −11.13 eV, and the next band begins 6.05 eV above that.", "The remaining notes are on the crystal's structure and ground state.", "The magnetic order is undecided, since the lowest states are too close to rank with confidence.", "The gap depends on the order: in r²SCAN and on the same k-points, another state, with a net moment of 1.0 μB per formula unit, has a gap that is 0.18 eV narrower.", "Without a U, the gap in r²SCAN of a compound with moments on an open d shell can be several times too narrow."]}, "run_times": {"this_property": ["Our DFT code, r²SCAN single point with density of states (24 atoms, 72 k-points, 420-point k-mesh for the density of states, spin-polarised): 3.3 min on 16 vCPUs (Intel Xeon)."]}}